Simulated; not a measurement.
{"formula": "Ru2NiSi", "space_group": "P4/mmm", "property": "orbital make-up of the electronic states", "method": {"name": "r²SCAN, with Löwdin's projections of the states", "program": "our DFT code", "known_error": "In our tests on 61 crystals, our DFT code and VASP agreed within 0.05 eV on a centre and 1 point on a share nine times in ten, but another choice of orbitals often changes a share by 10 to 60% of itself, and typically moves a centre by 0.1 eV, or by 0.3 for an early metal's d and 0.7 for a metal's p."}, "notes": ["Our DFT code projects the states on free atoms' orbitals, made orthogonal by Löwdin's method, and our own script averages over energy, so counts and shares are approximate.", "A shell's centre is the mean energy of the middle 80% of its filled states, over all its element's atoms, and its marks are the means around their 10% and 90% points. Its count includes its share of the bonds, so a formally empty shell has one too.", "Energies are from the Fermi level, and states are counted down to −12 eV, or −17 for Si 3p. A shell may have gaps between its marks, so its centre is a mean and needn't be a level. Weight in a distant band can pull a mark far out, and the centre too.", "Densities of states are of both spins, and are converged to about 5%, except beside narrow peaks and in dips. Those at the Fermi level are averaged over about 0.1 eV, so beside a steep edge they take in its tail.", "The rest of the states lies in shells that aren't named, such as most elements' outer s, or in no orbital, as between the atoms. Most metals' empty p shells aren't projected on, so their neighbours' counts and shares take in part of that weight."], "structure": {"cell": {"a": 4.096, "c": 2.894}, "sites": [["Ru", "2e", 0, 0.5, 0.5], ["Ni", "1a", 0, 0, 0], ["Si", "1c", 0.5, 0.5, 0]], "relaxed_in": "r²SCAN", "starting_structure": "a calculated one from the Alexandria database"}, "values": {"filled_shells": {"Ru 4d": {"electrons_per_atom": 7.5, "centre_eV": -3.1, "lower_mark_eV": -5.9, "upper_mark_eV": -0.8}, "Ni 3d": {"electrons_per_atom": 8.7, "centre_eV": -2.16, "lower_mark_eV": -4.3, "upper_mark_eV": -0.8}, "Si 3p": {"electrons_per_atom": 2.7, "centre_eV": -4.96, "lower_mark_eV": -7.4, "upper_mark_eV": -2.0}}, "states_at_the_fermi_level_per_eV_per_atom": 0.53, "mean_states_per_eV_per_atom_in_ranges_from_the_fermi_level": {"−1.5 to 0 eV": 1.25, "−0.3 to 0 eV": 0.52, "0 to 0.3 eV": 0.6, "0 to 1.5 eV": 0.6}, "shares_at_the_fermi_level_percent": {"Ru 4d": 60, "Ni 3d": 31, "Si 3p": 2, "the rest": 7}, "states_at_the_fermi_level_per_eV_per_atom_of_its_element": {"Ru 4d": 0.63, "Ni 3d": 0.66, "Si 3p": 0.047}}, "ground_state": {"method": "r²SCAN", "program": "our DFT code", "energy_above_hull_meV_per_atom": 63, "magnetic_order": "none"}, "notes_on_the_results": {"notes": ["Within 1.5 eV of the Fermi level the density of states, per eV and atom and averaged over about 0.1 eV, is highest (2.17) at −0.95 eV. It stays above half of that from −1.83 to −0.73 eV, which reaches beyond those 1.5 eV. Within 1.5 eV of the Fermi level it is lowest (0.27) at +1.40 eV."]}, "run_times": {"this_property": ["Our DFT code, r²SCAN single point with density of states (4 atoms, 972 k-points, 5,888-point k-mesh for the density of states): 44 s on 4 vCPUs (Intel Xeon)."]}}